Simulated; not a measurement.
{"formula": "FeSi2", "space_group": "Cmce", "property": "core-level shift in X-ray photoemission", "of": {"line": "Fe 2p", "reference": "LaFePO, in space group 129"}, "method": {"name": "r²SCAN without spin–orbit coupling, with a core electron taken out of one atom in a supercell of 96 atoms, and the valence electrons relaxed (ΔSCF). Our own script subtracts the reference crystal's result", "program": "VASP 6.6.1, with our DFT code and pydefect 0.10.1 for a charged supercell's images", "known_error": "In our tests on 31 lines of mostly covalent crystals with a gap and no oxygen or halogen, it missed the measured shifts by 0.3 eV on average, usually too high, and by about 0.9 in diamond, AlN and ZnS, while in ionic oxides most shifts were about 1 eV too high."}, "notes": ["The hole leaves the supercell charged. The screening part includes a correction of +0.09 eV for its periodic images, with the electrons' permittivity of 20.3 to 21.4 that our DFT code gives in r²SCAN.", "Counted from the valence band's top, as the known error's measurements of such crystals are too, a shift tells as much of that top as of the atom's charge. Counted from the Fermi level, as most spectra are, the line would lie higher by up to that top's real distance from the conduction band. The top is r²SCAN's, whose error differs between kinds of state, so a small shift between two crystals with unlike tops may be the functional's.", "The sites of Fe are numbered as the structure lists them, and a value without a site is the mean over its atoms.", "A positive shift is a higher binding energy than the reference's. The initial-state part is from the level's depth in the ground state, and the screening part is positive where the hole is screened less well than in the reference. Satellites, vibrations and surfaces are left out.", "The level's depth is from the crystal's own cell, and the screening part from two runs of the supercell with the same settings, with the hole and without. There the hole's atom is a species of its own, and the others may have softer PAW files.", "The reference was calculated at its structure as relaxed in r²SCAN.", "The remaining notes are on the crystal's structure and ground state.", "In an intermetallic compound, boride, carbide or silicide of a transition metal, the gap in r²SCAN can be too wide as well as too narrow."], "values": {"binding_energy_from_the_valence_band_top_eV": 707.08, "binding_energy_shift_eV": 0.28, "initial_state_part_eV": -0.07, "screening_part_eV": 0.34, "binding_energy_from_the_valence_band_top_by_site_eV": {"Fe1": 707.09, "Fe2": 707.07}, "binding_energy_shift_by_site_eV": {"Fe1": 0.29, "Fe2": 0.27}, "initial_state_part_by_site_eV": {"Fe1": -0.06, "Fe2": -0.08}, "screening_part_by_site_eV": {"Fe1": 0.34, "Fe2": 0.35}, "counted_from": "the valence band's top", "reference_counted_from": "the Fermi level"}, "structure": {"cell": {"a": 9.815, "b": 7.704, "c": 7.755}, "sites": [["Fe", "8d", 0.2168, 0, 0], ["Fe", "8f", 0, 0.1932, 0.1878], ["Si", "16g", 0.1267, 0.0444, 0.727], ["Si", "16g", 0.1282, 0.2265, 0.4506]], "relaxed_in": "r²SCAN", "starting_structure": "a measured one from the Crystallography Open Database"}, "ground_state": {"method": "r²SCAN", "program": "our DFT code", "energy_above_hull_meV_per_atom": 0, "magnetic_order": "none"}, "run_times": {"this_property": ["Our DFT code, r²SCAN DFPT permittivity and Born charges with their ground state (24 atoms, 128 k-points, further k-points of its own for the field's response): 60 s on 16 vCPUs (AMD EPYC).", "pydefect, image-charge correction: 2 s on 4 vCPUs (AMD EPYC).", "Its runs, timed or not, include those on its reference."]}}